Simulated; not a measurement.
{"formula": "K2NiP2", "space_group": "Cmcm", "property": "Bader charges", "method": {"name": "r²SCAN, with Bader's analysis of the density", "program": "our DFT code", "known_error": "In our tests on over 100 crystals, our DFT code's and VASP's mean charges of an element differed by 0.01 e in the median, and by about 0.3 e at most, in perchlorates, where our DFT code's match a calculation with all the electrons."}, "notes": ["A Bader charge is not an oxidation state: in a salt it's usually smaller, and in an alloy it also counts how the atoms share the space.", "Our own script averages the atoms' charges, and gives any maximum of the density on a bond between two like atoms of a non-metal or metalloid to those atoms."], "structure": {"cell": {"a": 6.407, "b": 13.724, "c": 5.55}, "sites": [["K", "4c", 0, 0.2125, 0.25], ["K", "4c", 0, 0.5843, 0.25], ["Ni", "4a", 0, 0, 0], ["P", "8g", 0.1698, 0.8998, 0.25]], "relaxed_in": "r²SCAN", "starting_structure": "a measured one from the Crystallography Open Database"}, "values": {"mean_charges_e": {"K": 0.77, "Ni": 0.05, "P": -0.8}, "mean_basin_volumes_Å3": {"K": 22.1, "Ni": 15.1, "P": 31.3}}, "ground_state": {"method": "r²SCAN", "program": "our DFT code", "energy_above_hull_meV_per_atom": 0, "magnetic_order": "none"}, "notes_on_the_results": {"notes": ["The remaining notes are on the crystal's structure and ground state.", "At its size, the gap in r²SCAN is typically 20 to 40% too narrow, by our tests, and can be under half the real one."]}, "run_times": {"this_property": ["Our DFT code, r²SCAN single point with Bader charges (10 atoms, 160 k-points): 17 s on 4 vCPUs (AMD EPYC)."]}}